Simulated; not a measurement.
{"formula": "Mg3Ga2Sn", "space_group": "P4/mmm", "property": "orbital make-up of the electronic states", "method": {"name": "r²SCAN, with Löwdin's projections of the states", "program": "our DFT code", "known_error": "In our tests on 61 crystals, our DFT code and VASP agreed within 0.05 eV on a centre and 1 point on a share nine times in ten, but another choice of orbitals often changes a share by 10 to 60% of itself, and typically moves a centre by 0.1 eV, or by 0.3 for an early metal's d and 0.7 for a metal's p."}, "notes": ["Our DFT code projects the states on free atoms' orbitals, made orthogonal by Löwdin's method, and our own script averages over energy, so counts and shares are approximate.", "A shell's centre is the mean energy of the middle 80% of its filled states, over all its element's atoms, and its marks are the means around their 10% and 90% points. Its count includes its share of the bonds, so a formally empty shell has one too.", "Energies are from the Fermi level, and states are counted down to −17 eV. A shell may have gaps between its marks, so its centre is a mean and needn't be a level. Weight in a distant band can pull a mark far out, and the centre too.", "Densities of states are of both spins, and are converged to about 5%, except beside narrow peaks and in dips. Those at the Fermi level are averaged over about 0.1 eV, so beside a steep edge they take in its tail.", "The rest of the states lies in shells that aren't named, such as most elements' outer s, or in no orbital, as between the atoms. Most metals' empty p shells aren't projected on, so their neighbours' counts and shares take in part of that weight.", "These states are calculated without spin–orbit coupling, which would split Sn 5p."], "structure": {"cell": {"a": 3.169, "c": 12.102}, "sites": [["Mg", "1a", 0, 0, 0], ["Mg", "2g", 0, 0, 0.3104], ["Ga", "2h", 0.5, 0.5, 0.1572], ["Sn", "1d", 0.5, 0.5, 0.5]], "relaxed_in": "r²SCAN", "starting_structure": "a calculated one from the Alexandria database"}, "values": {"filled_shells": {"Ga 4s": {"electrons_per_atom": 1.6, "centre_eV": -5.98, "lower_mark_eV": -8.9, "upper_mark_eV": -1.6}, "Ga 4p": {"electrons_per_atom": 2.8, "centre_eV": -2.98, "lower_mark_eV": -7.0, "upper_mark_eV": -0.6}, "Sn 5s": {"electrons_per_atom": 1.7, "centre_eV": -7.24, "lower_mark_eV": -10.2, "upper_mark_eV": -2.1}, "Sn 5p": {"electrons_per_atom": 3.2, "centre_eV": -3.29, "lower_mark_eV": -7.4, "upper_mark_eV": -0.8}}, "states_at_the_fermi_level_per_eV_per_atom": 0.35, "mean_states_per_eV_per_atom_in_ranges_from_the_fermi_level": {"−1.5 to 0 eV": 0.35, "−0.3 to 0 eV": 0.34, "0 to 0.3 eV": 0.36, "0 to 1.5 eV": 0.37}, "shares_at_the_fermi_level_percent": {"Ga 4p": 42, "Sn 5p": 18, "Ga 4s": 9, "Sn 5s": 4, "the rest": 27}, "states_at_the_fermi_level_per_eV_per_atom_of_its_element": {"Ga 4s": 0.099, "Ga 4p": 0.45, "Sn 5s": 0.075, "Sn 5p": 0.38}}, "ground_state": {"method": "r²SCAN", "program": "our DFT code", "energy_above_hull_meV_per_atom": 102, "magnetic_order": "none"}, "notes_on_the_results": {"notes": ["Within 1.5 eV of the Fermi level the density of states, per eV and atom and averaged over about 0.1 eV, is highest (0.41) at +1.45 eV. Within 1.5 eV of the Fermi level it is lowest (0.33) at −1.05 eV."]}, "run_times": {"this_property": ["Our DFT code, r²SCAN single point with density of states (6 atoms, 363 k-points, 2,646-point k-mesh for the density of states): 32 s on 4 vCPUs (AMD EPYC)."]}}